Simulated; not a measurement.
{"formula": "Ba6PdAgAu2", "space_group": "R3", "property": "Bader charges", "method": {"name": "r²SCAN, with Bader's analysis of the density", "program": "our DFT code", "known_error": "In our tests on over 100 crystals, our DFT code's and VASP's mean charges of an element differed by 0.01 e in the median, and by about 0.3 e at most, in perchlorates, where our DFT code's match a calculation with all the electrons."}, "notes": ["A Bader charge is not an oxidation state: in a salt it's usually smaller, and in an alloy it also counts how the atoms share the space.", "Our own script averages the atoms' charges, and gives any maximum of the density on a bond between two like atoms of a non-metal or metalloid to those atoms.", "Electrons between the atoms, as in an electride, count as an atom's unless the density has a maximum there.", "The values leave out spin–orbit coupling."], "structure": {"cell": {"a": 8.14, "c": 22.916}, "sites": [["Ba", "9b", 0.0038, 0.3287, 0], ["Ba", "9b", 0.0061, 0.6892, 0.8383], ["Pd", "3a", 0, 0, 0.9224], ["Ag", "3a", 0, 0, 0.4222], ["Au", "3a", 0, 0, 0.2516], ["Au", "3a", 0, 0, 0.7463]], "relaxed_in": "r²SCAN", "starting_structure": "a calculated one from the Alexandria database"}, "values": {"mean_charges_e": {"Ba": 1.03, "Pd": -1.7, "Ag": -1.35, "Au": -1.56}, "mean_basin_volumes_Å3": {"Ba": 40.1, "Pd": 46.5, "Ag": 50.6, "Au": 50.2}}, "ground_state": {"method": "r²SCAN", "program": "our DFT code", "energy_above_hull_meV_per_atom": 35, "magnetic_order": "none"}, "run_times": {"this_property": ["Our DFT code, r²SCAN single point with Bader charges (10 atoms, 6×6×6 k-mesh): 23 s on 16 vCPUs (AMD EPYC)."]}}